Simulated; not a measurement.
{"material": "amorphous Zr₀.₇Er₀.₃O₁.₈₅ on 4H-SiC", "family": "amorphous insulators on GaN and silicon carbide", "design": {"channel": "4H-SiC", "host": "Zr", "guest": "Er", "share": 0.3, "nitrogen": 0}, "what": "one periodic stack of amorphous Zr₀.₇Er₀.₃O₁.₈₅ and 4H-SiC(0001), with two interfaces", "formula": "Er10Zr23C120H24O73Si120", "method": "Quenched from the melt with the learned potential PET-MAD, and partly relaxed in r²SCAN (our DFT code) with the channel's inner planes held. The barriers use this stack's line-up, HSE06 edges for the channel, and dielectric-dependent PBE0 edges for the vibrating glass. The channel is two mirrored halves, whose backs are capped with hydrogen and face each other across a gap.", "check_against_measurements": {"summary": "Barriers for holes were compared with 18 photoemission values from three groups, mostly of simple oxides on GaN. A change of insulator within one group's values was 0.63 eV off, against 1.03 eV for predicting no change, but among the metal oxides alone it was hardly better than predicting no change. Barriers for electrons failed the same check (1.6 eV off, no better than no change), and oxynitrides, the interface's own dipole and the other properties are unchecked.", "properties": {"barrier for holes": {"bar": "missed, with an error in a change of 0.63 eV, where 0.5 was allowed and predicting no change gives 1.03", "least_change_taken_as_resolved": "0.65 eV"}}, "failed": {"barrier for electrons": "an error in a change of 1.63 eV, against a bar of 0.50 and 1.60 for predicting no change"}}, "known_limit": "Against 12 measured cases on GaN and SiC, ten of this method's conduction edges were within about 0.8 eV, as often high as low. MgO's was about 3 eV too low, and that of an oxide of Al and Ti 1.5 eV too high. So a change in the barrier for electrons between insulators was no better than predicting none. Where our DFT code holds a lanthanide's 4f shell in the core, it uses pslibrary's PAW files with an added f projector. That projector was set by agreement with VASP, so a repeat in VASP isn't wholly independent.", "caveats": ["The learned potential treated Er as Y. DFT has Er with its 4f shell in the core, so the edges leave out any 4f levels.", "By our own rule, a cell is partly crystallised if its cations' strongest Bragg peak is over half a perfect crystal's. Glassy ones have 0.15 to 0.4 of it, and some lie between.", "The hybrid's gaps of these glasses can miss those of real films by about 2 eV either way. Silica's is 9.9 eV against a measured 8.9 (Afanas'ev and Stesmans, 2000), and MgO's barriers on GaN are 2.3 eV for holes and 0.1 for electrons, against a measured 1.2 and 2.8 (Supardan and colleagues, 2019)."], "quench_ps": 13.8, "partly_crystallised": false, "strongest_bragg_peak_of_the_cations": 0.321, "barriers_ev": {"electrons": 0.42, "holes": 2.218}, "r2scan_gap_at_one_k_point_ev": 2.333, "largest_force_left_ev_angstrom": 0.06, "structure_from_learned_potential": {"lattice_angstrom": [[9.228, 5.328, 0.0], [-9.228, 5.328, 0.0], [0.0, 0.0, 44.471]], "sites_fractional": [["Si", 0.9997, 0.5026, 0.6168], ["Si", 0.1634, 0.8348, 0.6169], ["Si", 0.0002, 0.0044, 0.6163], ["Si", 0.1711, 0.3358, 0.6159], ["Si", 0.3349, 0.6704, 0.6185], ["Si", 0.336, 0.1706, 0.6169], ["Si", 0.5029, 0.5056, 0.6173], ["Si", 0.6663, 0.837, 0.6171], ["Si", 0.4951, 0.9953, 0.6157], ["Si", 0.6679, 0.3386, 0.6168], ["Si", 0.8333, 0.6685, 0.6157], ["Si", 0.8286, 0.1677, 0.6181], ["C", 0.1672, 0.6691, 0.6034], ["C", 0.3305, 0.0007, 0.6026], ["C", 0.1687, 0.1691, 0.6021], ["C", 0.3354, 0.5044, 0.603], ["C", 0.499, 0.8325, 0.602], ["C", 0.5006, 0.3376, 0.6027], ["C", 0.6677, 0.6699, 0.6025], ["C", 0.833, 0.0036, 0.6029], ["C", 0.6631, 0.167, 0.6028], ["C", 0.8352, 0.5027, 0.602], ["C", 0.9991, 0.8359, 0.6022], ["C", 0.0004, 0.3348, 0.6037], ["Si", 0.167, 0.6672, 0.5602], ["Si", 0.3326, 0.0001, 0.5599], ["Si", 0.1671, 0.1671, 0.5597], ["Si", 0.3339, 0.5011, 0.5601], ["Si", 0.4997, 0.8328, 0.5598], ["Si", 0.4999, 0.334, 0.56], ["Si", 0.6666, 0.6671, 0.5599], ["Si", 0.833, 0.0007, 0.5601], ["Si", 0.666, 0.1665, 0.5601], ["Si", 0.8336, 0.5003, 0.5596], ["Si", 0.9999, 0.8338, 0.5597], ["Si", 0.9998, 0.3334, 0.5603], ["C", 0.1667, 0.5, 0.5456], ["C", 0.3333, 0.8333, 0.5456], ["C", 0.1667, 1.0, 0.5456], ["C", 0.3333, 0.3333, 0.5456], ["C", 0.5, 0.6667, 0.5456], ["C", 0.5, 0.1667, 0.5456], ["C", 0.6667, 0.5, 0.5456], ["C", 0.8333, 0.8333, 0.5456], ["C", 0.6667, 1.0, 0.5456], ["C", 0.8333, 0.3333, 0.5456], ["C", 0.0, 0.6667, 0.5456], ["C", 0.0, 0.1667, 0.5456], ["Si", 0.1667, 0.5, 0.503], ["Si", 0.3333, 0.8333, 0.503], ["Si", 0.1667, 1.0, 0.503], ["Si", 0.3333, 0.3333, 0.503], ["Si", 0.5, 0.6667, 0.503], ["Si", 0.5, 0.1667, 0.503], ["Si", 0.6667, 0.5, 0.503], ["Si", 0.8333, 0.8333, 0.503], ["Si", 0.6667, 1.0, 0.503], ["Si", 0.8333, 0.3333, 0.503], ["Si", 0.0, 0.6667, 0.503], ["Si", 0.0, 0.1667, 0.503], ["C", 0.1667, 0.6667, 0.4888], ["C", 0.3333, 0.0, 0.4888], ["C", 0.1667, 0.1667, 0.4888], ["C", 0.3333, 0.5, 0.4888], ["C", 0.5, 0.8333, 0.4888], ["C", 0.5, 0.3333, 0.4888], ["C", 0.6667, 0.6667, 0.4888], ["C", 0.8333, 0.0, 0.4888], ["C", 0.6667, 0.1667, 0.4888], ["C", 0.8333, 0.5, 0.4888], ["C", 0.0, 0.8333, 0.4888], ["C", 0.0, 0.3333, 0.4888], ["Si", 0.1667, 0.6667, 0.4464], ["Si", 0.3333, 0.0, 0.4464], ["Si", 0.1667, 0.1667, 0.4464], ["Si", 0.3333, 0.5, 0.4464], ["Si", 0.5, 0.8333, 0.4464], ["Si", 0.5, 0.3333, 0.4464], ["Si", 0.6667, 0.6667, 0.4464], ["Si", 0.8333, 0.0, 0.4464], ["Si", 0.6667, 0.1667, 0.4464], ["Si", 0.8333, 0.5, 0.4464], ["Si", 0.0, 0.8333, 0.4464], ["Si", 0.0, 0.3333, 0.4464], ["C", 1.0, 0.5, 0.4323], ["C", 0.1667, 0.8333, 0.4323], ["C", 0.0, 0.0, 0.4323], ["C", 0.1667, 0.3333, 0.4323], ["C", 0.3333, 0.6667, 0.4323], ["C", 0.3333, 0.1667, 0.4323], ["C", 0.5, 0.5, 0.4323], ["C", 0.6667, 0.8333, 0.4323], ["C", 0.5, 1.0, 0.4323], ["C", 0.6667, 0.3333, 0.4323], ["C", 0.8333, 0.6667, 0.4323], ["C", 0.8333, 0.1667, 0.4323], ["Si", 1.0, 0.5, 0.3898], ["Si", 0.1667, 0.8333, 0.3898], ["Si", 0.0, 0.0, 0.3898], ["Si", 0.1667, 0.3333, 0.3898], ["Si", 0.3333, 0.6667, 0.3898], ["Si", 0.3333, 0.1667, 0.3898], ["Si", 0.5, 0.5, 0.3898], ["Si", 0.6667, 0.8333, 0.3898], ["Si", 0.5, 1.0, 0.3898], ["Si", 0.6667, 0.3333, 0.3898], ["Si", 0.8333, 0.6667, 0.3898], ["Si", 0.8333, 0.1667, 0.3898], ["C", 0.1667, 0.6667, 0.3756], ["C", 0.3333, 0.0, 0.3756], ["C", 0.1667, 0.1667, 0.3756], ["C", 0.3333, 0.5, 0.3756], ["C", 0.5, 0.8333, 0.3756], ["C", 0.5, 0.3333, 0.3756], ["C", 0.6667, 0.6667, 0.3756], ["C", 0.8333, 0.0, 0.3756], ["C", 0.6667, 0.1667, 0.3756], ["C", 0.8333, 0.5, 0.3756], ["C", 0.0, 0.8333, 0.3756], ["C", 0.0, 0.3333, 0.3756], ["H", 0.1667, 0.6667, 0.3515], ["H", 0.3333, 0.0, 0.3515], ["H", 0.1667, 0.1667, 0.3515], ["H", 0.3333, 0.5, 0.3515], ["H", 0.5, 0.8333, 0.3515], ["H", 0.5, 0.3333, 0.3515], ["H", 0.6667, 0.6667, 0.3515], ["H", 0.8333, 0.0, 0.3515], ["H", 0.6667, 0.1667, 0.3515], ["H", 0.8333, 0.5, 0.3515], ["H", 0.0, 0.8333, 0.3515], ["H", 0.0, 0.3333, 0.3515], ["Si", 0.0005, 0.5034, 0.0016], ["Si", 0.1675, 0.8316, 0.0017], ["Si", 0.9991, 0.9971, 0.9998], ["Si", 0.1653, 0.3336, 0.0011], ["Si", 0.3326, 0.6648, 1.0], ["Si", 0.3378, 0.1703, 0.0006], ["Si", 0.505, 0.5002, 0.9972], ["Si", 0.6661, 0.8357, 0.9986], ["Si", 0.5037, 0.0008, 0.001], ["Si", 0.6687, 0.3334, 0.0007], ["Si", 0.836, 0.6672, 0.9993], ["Si", 0.8362, 0.1689, 0.9999], ["C", 0.1685, 0.6664, 0.0152], ["C", 0.3356, 0.0012, 0.0137], ["C", 0.1675, 0.1664, 0.0138], ["C", 0.3365, 0.4997, 0.0127], ["C", 0.4994, 0.8322, 0.0141], ["C", 0.5028, 0.3356, 0.0142], ["C", 0.6686, 0.6686, 0.0125], ["C", 0.8337, 0.001, 0.0135], ["C", 0.6692, 0.1667, 0.0142], ["C", 0.8334, 0.5011, 0.0145], ["C", 0.001, 0.8323, 0.0143], ["C", 0.9998, 0.3352, 0.0146], ["Si", 0.1671, 0.6665, 0.0572], ["Si", 0.3338, 0.0004, 0.0567], ["Si", 0.1668, 0.1666, 0.0565], ["Si", 0.3346, 0.5001, 0.0561], ["Si", 0.5, 0.8329, 0.0566], ["Si", 0.5005, 0.3343, 0.0565], ["Si", 0.6668, 0.6669, 0.0557], ["Si", 0.8331, 0.0, 0.0563], ["Si", 0.6672, 0.1665, 0.0568], ["Si", 0.8331, 0.5004, 0.0568], ["Si", 0.9997, 0.8329, 0.0567], ["Si", 0.9997, 0.3334, 0.0569], ["C", 0.1667, 0.5, 0.0707], ["C", 0.3333, 0.8333, 0.0707], ["C", 0.1667, 1.0, 0.0707], ["C", 0.3333, 0.3333, 0.0707], ["C", 0.5, 0.6667, 0.0707], ["C", 0.5, 0.1667, 0.0707], ["C", 0.6667, 0.5, 0.0707], ["C", 0.8333, 0.8333, 0.0707], ["C", 0.6667, 1.0, 0.0707], ["C", 0.8333, 0.3333, 0.0707], ["C", 0.0, 0.6667, 0.0707], ["C", 0.0, 0.1667, 0.0707], ["Si", 0.1667, 0.5, 0.1132], ["Si", 0.3333, 0.8333, 0.1132], ["Si", 0.1667, 1.0, 0.1132], ["Si", 0.3333, 0.3333, 0.1132], ["Si", 0.5, 0.6667, 0.1132], ["Si", 0.5, 0.1667, 0.1132], ["Si", 0.6667, 0.5, 0.1132], ["Si", 0.8333, 0.8333, 0.1132], ["Si", 0.6667, 1.0, 0.1132], ["Si", 0.8333, 0.3333, 0.1132], ["Si", 0.0, 0.6667, 0.1132], ["Si", 0.0, 0.1667, 0.1132], ["C", 0.1667, 0.6667, 0.1274], ["C", 0.3333, 0.0, 0.1274], ["C", 0.1667, 0.1667, 0.1274], ["C", 0.3333, 0.5, 0.1274], ["C", 0.5, 0.8333, 0.1274], ["C", 0.5, 0.3333, 0.1274], ["C", 0.6667, 0.6667, 0.1274], ["C", 0.8333, 0.0, 0.1274], ["C", 0.6667, 0.1667, 0.1274], ["C", 0.8333, 0.5, 0.1274], ["C", 0.0, 0.8333, 0.1274], ["C", 0.0, 0.3333, 0.1274], ["Si", 0.1667, 0.6667, 0.1699], ["Si", 0.3333, 0.0, 0.1699], ["Si", 0.1667, 0.1667, 0.1699], ["Si", 0.3333, 0.5, 0.1699], ["Si", 0.5, 0.8333, 0.1699], ["Si", 0.5, 0.3333, 0.1699], ["Si", 0.6667, 0.6667, 0.1699], ["Si", 0.8333, 0.0, 0.1699], ["Si", 0.6667, 0.1667, 0.1699], ["Si", 0.8333, 0.5, 0.1699], ["Si", 0.0, 0.8333, 0.1699], ["Si", 0.0, 0.3333, 0.1699], ["C", 1.0, 0.5, 0.1839], ["C", 0.1667, 0.8333, 0.1839], ["C", 0.0, 0.0, 0.1839], ["C", 0.1667, 0.3333, 0.1839], ["C", 0.3333, 0.6667, 0.1839], ["C", 0.3333, 0.1667, 0.1839], ["C", 0.5, 0.5, 0.1839], ["C", 0.6667, 0.8333, 0.1839], ["C", 0.5, 1.0, 0.1839], ["C", 0.6667, 0.3333, 0.1839], ["C", 0.8333, 0.6667, 0.1839], ["C", 0.8333, 0.1667, 0.1839], ["Si", 1.0, 0.5, 0.2265], ["Si", 0.1667, 0.8333, 0.2265], ["Si", 0.0, 0.0, 0.2265], ["Si", 0.1667, 0.3333, 0.2265], ["Si", 0.3333, 0.6667, 0.2265], ["Si", 0.3333, 0.1667, 0.2265], ["Si", 0.5, 0.5, 0.2265], ["Si", 0.6667, 0.8333, 0.2265], ["Si", 0.5, 1.0, 0.2265], ["Si", 0.6667, 0.3333, 0.2265], ["Si", 0.8333, 0.6667, 0.2265], ["Si", 0.8333, 0.1667, 0.2265], ["C", 0.1667, 0.6667, 0.2407], ["C", 0.3333, 0.0, 0.2407], ["C", 0.1667, 0.1667, 0.2407], ["C", 0.3333, 0.5, 0.2407], ["C", 0.5, 0.8333, 0.2407], ["C", 0.5, 0.3333, 0.2407], ["C", 0.6667, 0.6667, 0.2407], ["C", 0.8333, 0.0, 0.2407], ["C", 0.6667, 0.1667, 0.2407], ["C", 0.8333, 0.5, 0.2407], ["C", 0.0, 0.8333, 0.2407], ["C", 0.0, 0.3333, 0.2407], ["H", 0.1667, 0.6667, 0.2647], ["H", 0.3333, 0.0, 0.2647], ["H", 0.1667, 0.1667, 0.2647], ["H", 0.3333, 0.5, 0.2647], ["H", 0.5, 0.8333, 0.2647], ["H", 0.5, 0.3333, 0.2647], ["H", 0.6667, 0.6667, 0.2647], ["H", 0.8333, 0.0, 0.2647], ["H", 0.6667, 0.1667, 0.2647], ["H", 0.8333, 0.5, 0.2647], ["H", 0.0, 0.8333, 0.2647], ["H", 0.0, 0.3333, 0.2647], ["O", 0.7566, 0.377, 0.8507], ["O", 0.1489, 0.9143, 0.854], ["O", 0.0272, 0.7278, 0.7644], ["O", 0.3473, 0.1824, 0.9634], ["O", 0.3273, 0.9907, 0.7007], ["O", 0.8474, 0.2472, 0.9058], ["O", 0.6662, 0.3256, 0.9642], ["O", 0.9084, 0.0589, 0.7689], ["O", 0.406, 0.7112, 0.7258], ["Zr", 0.5336, 0.6717, 0.7553], ["O", 0.2154, 0.4497, 0.8516], ["Zr", 0.9247, 0.8574, 0.7566], ["O", 0.1282, 0.0262, 0.7475], ["O", 0.0013, 0.5132, 0.9646], ["O", 0.3389, 0.1724, 0.6542], ["Zr", 0.3943, 0.3153, 0.7984], ["Zr", 0.6044, 0.843, 0.8654], ["O", 0.432, 0.5413, 0.7936], ["Zr", 0.0095, 0.3674, 0.9343], ["O", 0.5361, 0.0699, 0.8359], ["O", 0.0001, 0.992, 0.9636], ["Er", 0.968, 0.3969, 0.8622], ["O", 0.2597, 0.7704, 0.799], ["O", 0.9129, 0.2085, 0.7228], ["Zr", 0.3825, 0.8224, 0.6899], ["Zr", 0.2664, 0.5853, 0.8149], ["O", 0.0301, 0.5391, 0.9079], ["Zr", 0.5311, 0.3084, 0.9317], ["O", 0.6611, 0.1237, 0.7764], ["Er", 0.6564, 0.509, 0.8593], ["Zr", 0.9723, 0.6469, 0.6846], ["O", 0.3789, 0.3184, 0.7542], ["Er", 0.709, 0.7238, 0.6852], ["O", 0.9228, 0.7951, 0.9076], ["O", 0.672, 0.3486, 0.6529], ["Zr", 0.9503, 0.8829, 0.8655], ["O", 0.1708, 0.8191, 0.9646], ["Zr", 0.3467, 0.0995, 0.7433], ["Zr", 0.955, 0.0903, 0.813], ["O", 0.5873, 0.9956, 0.7075], ["Zr", 0.1518, 0.0017, 0.682], ["O", 0.9971, 0.5072, 0.6547], ["O", 0.5201, 0.4976, 0.9603], ["Er", 0.129, 0.2517, 0.7473], ["O", 0.5065, 0.5156, 0.6546], ["Zr", 0.4655, 0.942, 0.7955], ["Zr", 0.6934, 0.2515, 0.8139], ["Er", 0.0052, 0.3295, 0.681], ["O", 0.8634, 0.6916, 0.8468], ["O", 0.5787, 0.8553, 0.7759], ["Zr", 0.198, 0.7, 0.7518], ["O", 0.1329, 0.3119, 0.9067], ["O", 0.822, 0.518, 0.7148], ["O", 0.6553, 0.4826, 0.908], ["O", 0.4774, 0.9755, 0.6524], ["O", 0.8492, 0.6698, 0.962], ["O", 0.2154, 0.8503, 0.9106], ["Zr", 0.0148, 0.6964, 0.931], ["O", 0.5487, 0.148, 0.9114], ["O", 0.5086, 0.9973, 0.9633], ["O", 0.1584, 0.6898, 0.7065], ["O", 0.5499, 0.249, 0.7253], ["O", 0.0136, 0.0115, 0.653], ["Zr", 0.3481, 0.3903, 0.6865], ["O", 0.4473, 0.776, 0.8334], ["Zr", 0.2386, 0.2914, 0.8684], ["O", 0.7489, 0.9423, 0.9044], ["O", 0.8361, 0.667, 0.6531], ["O", 0.6593, 0.8427, 0.962], ["O", 0.4854, 0.887, 0.9007], ["Er", 0.0508, 0.7495, 0.815], ["O", 0.1711, 0.241, 0.801], ["O", 0.3612, 0.9162, 0.7536], ["O", 0.0702, 0.5645, 0.8304], ["Er", 0.1616, 0.1585, 0.9374], ["O", 0.1835, 0.339, 0.6534], ["Er", 0.3683, 0.0234, 0.8762], ["O", 0.7407, 0.8524, 0.7295], ["O", 0.824, 0.1767, 0.6546], ["O", 0.1471, 0.3273, 0.9643], ["O", 0.5436, 0.5348, 0.7161], ["O", 0.876, 0.2306, 0.8237], ["Zr", 0.7303, 0.0389, 0.7404], ["O", 0.2426, 0.1922, 0.7057], ["O", 0.794, 0.9298, 0.8433], ["O", 0.209, 0.4168, 0.7102], ["Zr", 0.3568, 0.8356, 0.9376], ["O", 0.4272, 0.3384, 0.8457], ["O", 0.6342, 0.3867, 0.7908], ["Zr", 0.6534, 0.4524, 0.743], ["O", 0.5956, 0.6691, 0.8805], ["O", 0.3242, 0.6681, 0.9627], ["Er", 0.6925, 0.7045, 0.9291], ["O", 0.6643, 0.837, 0.6535], ["O", 0.3372, 0.6789, 0.6555], ["Er", 0.5658, 0.1659, 0.6808], ["O", 0.3897, 0.1184, 0.7906], ["O", 0.7203, 0.6524, 0.7634], ["O", 0.8415, 0.1817, 0.9622], ["O", 0.1491, 0.8319, 0.6545], ["O", 0.9674, 0.8239, 0.7037], ["O", 0.3251, 0.201, 0.9009], ["Zr", 0.6922, 0.0685, 0.9258], ["O", 0.0601, 0.1141, 0.8571], ["O", 0.967, 0.9014, 0.8026], ["O", 0.1823, 0.5241, 0.7718]]}, "structure_after_r2scan": {"lattice_angstrom": [[9.228, 5.328, 0.0], [-9.228, 5.328, 0.0], [0.0, 0.0, 44.471]], "sites_fractional": [["Si", 0.996, 0.499, 0.6162], ["Si", 0.1586, 0.8312, 0.6169], ["Si", 0.9967, 0.0012, 0.6154], ["Si", 0.1661, 0.3333, 0.6156], ["Si", 0.3311, 0.6679, 0.6179], ["Si", 0.3327, 0.1683, 0.6171], ["Si", 0.498, 0.5015, 0.6173], ["Si", 0.6636, 0.8341, 0.6168], ["Si", 0.492, 0.9927, 0.6158], ["Si", 0.6649, 0.3335, 0.6169], ["Si", 0.8279, 0.6647, 0.6152], ["Si", 0.8275, 0.1638, 0.617], ["C", 0.1637, 0.6665, 0.6033], ["C", 0.3271, 0.9983, 0.6028], ["C", 0.166, 0.1671, 0.6022], ["C", 0.3317, 0.5016, 0.6029], ["C", 0.4965, 0.8306, 0.602], ["C", 0.4983, 0.3348, 0.6028], ["C", 0.6632, 0.6664, 0.6023], ["C", 0.8302, 0.9998, 0.6022], ["C", 0.6608, 0.1636, 0.6027], ["C", 0.8313, 0.4994, 0.602], ["C", 0.9951, 0.8325, 0.602], ["C", 0.9976, 0.3328, 0.6028], ["Si", 0.1664, 0.6668, 0.5602], ["Si", 0.3319, 0.9997, 0.56], ["Si", 0.1669, 0.1668, 0.5597], ["Si", 0.3334, 0.5007, 0.5601], ["Si", 0.4994, 0.8325, 0.5598], ["Si", 0.4996, 0.3336, 0.5601], ["Si", 0.6658, 0.6664, 0.5598], ["Si", 0.8325, 0.9998, 0.5598], ["Si", 0.6654, 0.1658, 0.5601], ["Si", 0.8329, 0.4997, 0.5596], ["Si", 0.9992, 0.8331, 0.5596], ["Si", 0.9995, 0.3332, 0.56], ["C", 0.1667, 0.5, 0.5456], ["C", 0.3333, 0.8333, 0.5456], ["C", 0.1667, 1.0, 0.5456], ["C", 0.3333, 0.3333, 0.5456], ["C", 0.5, 0.6667, 0.5456], ["C", 0.5, 0.1667, 0.5456], ["C", 0.6667, 0.5, 0.5456], ["C", 0.8333, 0.8333, 0.5456], ["C", 0.6667, 1.0, 0.5456], ["C", 0.8333, 0.3333, 0.5456], ["C", 0.0, 0.6667, 0.5456], ["C", 0.0, 0.1667, 0.5456], ["Si", 0.1667, 0.5, 0.503], ["Si", 0.3333, 0.8333, 0.503], ["Si", 0.1667, 1.0, 0.503], ["Si", 0.3333, 0.3333, 0.503], ["Si", 0.5, 0.6667, 0.503], ["Si", 0.5, 0.1667, 0.503], ["Si", 0.6667, 0.5, 0.503], ["Si", 0.8333, 0.8333, 0.503], ["Si", 0.6667, 1.0, 0.503], ["Si", 0.8333, 0.3333, 0.503], ["Si", 0.0, 0.6667, 0.503], ["Si", 0.0, 0.1667, 0.503], ["C", 0.1667, 0.6667, 0.4888], ["C", 0.3333, 0.0, 0.4888], ["C", 0.1667, 0.1667, 0.4888], ["C", 0.3333, 0.5, 0.4888], ["C", 0.5, 0.8333, 0.4888], ["C", 0.5, 0.3333, 0.4888], ["C", 0.6667, 0.6667, 0.4888], ["C", 0.8333, 0.0, 0.4888], ["C", 0.6667, 0.1667, 0.4888], ["C", 0.8333, 0.5, 0.4888], ["C", 0.0, 0.8333, 0.4888], ["C", 0.0, 0.3333, 0.4888], ["Si", 0.1667, 0.6667, 0.4464], ["Si", 0.3333, 0.0, 0.4464], ["Si", 0.1667, 0.1667, 0.4464], ["Si", 0.3333, 0.5, 0.4464], ["Si", 0.5, 0.8333, 0.4464], ["Si", 0.5, 0.3333, 0.4464], ["Si", 0.6667, 0.6667, 0.4464], ["Si", 0.8333, 0.0, 0.4464], ["Si", 0.6667, 0.1667, 0.4464], ["Si", 0.8333, 0.5, 0.4464], ["Si", 0.0, 0.8333, 0.4464], ["Si", 0.0, 0.3333, 0.4464], ["C", 1.0, 0.5, 0.4323], ["C", 0.1667, 0.8333, 0.4323], ["C", 0.0, 0.0, 0.4323], ["C", 0.1667, 0.3333, 0.4323], ["C", 0.3333, 0.6667, 0.4323], ["C", 0.3333, 0.1667, 0.4323], ["C", 0.5, 0.5, 0.4323], ["C", 0.6667, 0.8333, 0.4323], ["C", 0.5, 1.0, 0.4323], ["C", 0.6667, 0.3333, 0.4323], ["C", 0.8333, 0.6667, 0.4323], ["C", 0.8333, 0.1667, 0.4323], ["Si", 1.0, 0.5, 0.3898], ["Si", 0.1667, 0.8333, 0.3898], ["Si", 0.0, 0.0, 0.3898], ["Si", 0.1667, 0.3333, 0.3898], ["Si", 0.3333, 0.6667, 0.3898], ["Si", 0.3333, 0.1667, 0.3898], ["Si", 0.5, 0.5, 0.3898], ["Si", 0.6667, 0.8333, 0.3898], ["Si", 0.5, 1.0, 0.3898], ["Si", 0.6667, 0.3333, 0.3898], ["Si", 0.8333, 0.6667, 0.3898], ["Si", 0.8333, 0.1667, 0.3898], ["C", 0.1667, 0.6667, 0.3756], ["C", 0.3333, 0.0, 0.3756], ["C", 0.1667, 0.1667, 0.3756], ["C", 0.3333, 0.5, 0.3756], ["C", 0.5, 0.8333, 0.3756], ["C", 0.5, 0.3333, 0.3756], ["C", 0.6667, 0.6667, 0.3756], ["C", 0.8333, 0.0, 0.3756], ["C", 0.6667, 0.1667, 0.3756], ["C", 0.8333, 0.5, 0.3756], ["C", 0.0, 0.8333, 0.3756], ["C", 0.0, 0.3333, 0.3756], ["H", 0.1667, 0.6667, 0.3515], ["H", 0.3333, 0.0, 0.3515], ["H", 0.1667, 0.1667, 0.3515], ["H", 0.3333, 0.5, 0.3515], ["H", 0.5, 0.8333, 0.3515], ["H", 0.5, 0.3333, 0.3515], ["H", 0.6667, 0.6667, 0.3515], ["H", 0.8333, 0.0, 0.3515], ["H", 0.6667, 0.1667, 0.3515], ["H", 0.8333, 0.5, 0.3515], ["H", 0.0, 0.8333, 0.3515], ["H", 0.0, 0.3333, 0.3515], ["Si", 0.0027, 0.5023, 0.0008], ["Si", 0.1695, 0.833, 0.9998], ["Si", 0.9995, 0.9967, 0.9994], ["Si", 0.1668, 0.3352, 0.0001], ["Si", 0.3368, 0.6701, 0.9985], ["Si", 0.3381, 0.1695, 0.0007], ["Si", 0.5053, 0.4993, 0.9974], ["Si", 0.6698, 0.833, 0.9991], ["Si", 0.5092, 0.0016, 0.001], ["Si", 0.6705, 0.3319, 0.0005], ["Si", 0.8379, 0.6654, 0.9989], ["Si", 0.8376, 0.1668, 0.001], ["C", 0.17, 0.6676, 0.014], ["C", 0.3379, 0.0009, 0.0131], ["C", 0.1684, 0.1669, 0.0134], ["C", 0.3374, 0.5018, 0.0119], ["C", 0.5037, 0.8326, 0.014], ["C", 0.5039, 0.3344, 0.014], ["C", 0.6705, 0.6666, 0.0127], ["C", 0.8351, 0.9991, 0.014], ["C", 0.6719, 0.1676, 0.0148], ["C", 0.8354, 0.4998, 0.0141], ["C", 0.0029, 0.8326, 0.0136], ["C", 0.0018, 0.3351, 0.0145], ["Si", 0.1673, 0.6668, 0.0565], ["Si", 0.3339, 0.9999, 0.0564], ["Si", 0.1668, 0.1666, 0.0563], ["Si", 0.3344, 0.5006, 0.0557], ["Si", 0.5006, 0.8328, 0.0564], ["Si", 0.5007, 0.3339, 0.0565], ["Si", 0.6672, 0.6665, 0.0558], ["Si", 0.8332, 0.9994, 0.0565], ["Si", 0.6676, 0.1667, 0.057], ["Si", 0.8334, 0.5, 0.0566], ["Si", 0.0002, 0.8329, 0.0563], ["Si", 0.0001, 0.3337, 0.0568], ["C", 0.1667, 0.5, 0.0707], ["C", 0.3333, 0.8333, 0.0707], ["C", 0.1667, 1.0, 0.0707], ["C", 0.3333, 0.3333, 0.0707], ["C", 0.5, 0.6667, 0.0707], ["C", 0.5, 0.1667, 0.0707], ["C", 0.6667, 0.5, 0.0707], ["C", 0.8333, 0.8333, 0.0707], ["C", 0.6667, 1.0, 0.0707], ["C", 0.8333, 0.3333, 0.0707], ["C", 0.0, 0.6667, 0.0707], ["C", 0.0, 0.1667, 0.0707], ["Si", 0.1667, 0.5, 0.1132], ["Si", 0.3333, 0.8333, 0.1132], ["Si", 0.1667, 1.0, 0.1132], ["Si", 0.3333, 0.3333, 0.1132], ["Si", 0.5, 0.6667, 0.1132], ["Si", 0.5, 0.1667, 0.1132], ["Si", 0.6667, 0.5, 0.1132], ["Si", 0.8333, 0.8333, 0.1132], ["Si", 0.6667, 1.0, 0.1132], ["Si", 0.8333, 0.3333, 0.1132], ["Si", 0.0, 0.6667, 0.1132], ["Si", 0.0, 0.1667, 0.1132], ["C", 0.1667, 0.6667, 0.1274], ["C", 0.3333, 0.0, 0.1274], ["C", 0.1667, 0.1667, 0.1274], ["C", 0.3333, 0.5, 0.1274], ["C", 0.5, 0.8333, 0.1274], ["C", 0.5, 0.3333, 0.1274], ["C", 0.6667, 0.6667, 0.1274], ["C", 0.8333, 0.0, 0.1274], ["C", 0.6667, 0.1667, 0.1274], ["C", 0.8333, 0.5, 0.1274], ["C", 0.0, 0.8333, 0.1274], ["C", 0.0, 0.3333, 0.1274], ["Si", 0.1667, 0.6667, 0.1699], ["Si", 0.3333, 0.0, 0.1699], ["Si", 0.1667, 0.1667, 0.1699], ["Si", 0.3333, 0.5, 0.1699], ["Si", 0.5, 0.8333, 0.1699], ["Si", 0.5, 0.3333, 0.1699], ["Si", 0.6667, 0.6667, 0.1699], ["Si", 0.8333, 0.0, 0.1699], ["Si", 0.6667, 0.1667, 0.1699], ["Si", 0.8333, 0.5, 0.1699], ["Si", 0.0, 0.8333, 0.1699], ["Si", 0.0, 0.3333, 0.1699], ["C", 1.0, 0.5, 0.1839], ["C", 0.1667, 0.8333, 0.1839], ["C", 0.0, 0.0, 0.1839], ["C", 0.1667, 0.3333, 0.1839], ["C", 0.3333, 0.6667, 0.1839], ["C", 0.3333, 0.1667, 0.1839], ["C", 0.5, 0.5, 0.1839], ["C", 0.6667, 0.8333, 0.1839], ["C", 0.5, 1.0, 0.1839], ["C", 0.6667, 0.3333, 0.1839], ["C", 0.8333, 0.6667, 0.1839], ["C", 0.8333, 0.1667, 0.1839], ["Si", 1.0, 0.5, 0.2265], ["Si", 0.1667, 0.8333, 0.2265], ["Si", 0.0, 0.0, 0.2265], ["Si", 0.1667, 0.3333, 0.2265], ["Si", 0.3333, 0.6667, 0.2265], ["Si", 0.3333, 0.1667, 0.2265], ["Si", 0.5, 0.5, 0.2265], ["Si", 0.6667, 0.8333, 0.2265], ["Si", 0.5, 1.0, 0.2265], ["Si", 0.6667, 0.3333, 0.2265], ["Si", 0.8333, 0.6667, 0.2265], ["Si", 0.8333, 0.1667, 0.2265], ["C", 0.1667, 0.6667, 0.2407], ["C", 0.3333, 0.0, 0.2407], ["C", 0.1667, 0.1667, 0.2407], ["C", 0.3333, 0.5, 0.2407], ["C", 0.5, 0.8333, 0.2407], ["C", 0.5, 0.3333, 0.2407], ["C", 0.6667, 0.6667, 0.2407], ["C", 0.8333, 0.0, 0.2407], ["C", 0.6667, 0.1667, 0.2407], ["C", 0.8333, 0.5, 0.2407], ["C", 0.0, 0.8333, 0.2407], ["C", 0.0, 0.3333, 0.2407], ["H", 0.1667, 0.6667, 0.2647], ["H", 0.3333, 0.0, 0.2647], ["H", 0.1667, 0.1667, 0.2647], ["H", 0.3333, 0.5, 0.2647], ["H", 0.5, 0.8333, 0.2647], ["H", 0.5, 0.3333, 0.2647], ["H", 0.6667, 0.6667, 0.2647], ["H", 0.8333, 0.0, 0.2647], ["H", 0.6667, 0.1667, 0.2647], ["H", 0.8333, 0.5, 0.2647], ["H", 0.0, 0.8333, 0.2647], ["H", 0.0, 0.3333, 0.2647], ["O", 0.7237, 0.3519, 0.8507], ["O", 0.1024, 0.8828, 0.8539], ["O", 0.9904, 0.7047, 0.765], ["O", 0.343, 0.1797, 0.9631], ["O", 0.3058, 0.9809, 0.7001], ["O", 0.8228, 0.1996, 0.907], ["O", 0.6686, 0.3201, 0.9637], ["O", 0.8815, 0.0414, 0.7674], ["O", 0.3939, 0.6988, 0.7227], ["Zr", 0.5064, 0.6563, 0.7539], ["O", 0.1642, 0.4134, 0.8494], ["Zr", 0.8936, 0.8413, 0.7555], ["O", 0.0983, 0.005, 0.7442], ["O", 0.0034, 0.5067, 0.9635], ["O", 0.3372, 0.1717, 0.6546], ["Zr", 0.3632, 0.3033, 0.7972], ["Zr", 0.5704, 0.8085, 0.8648], ["O", 0.3986, 0.519, 0.7919], ["Zr", 0.9889, 0.344, 0.9337], ["O", 0.4949, 0.0464, 0.8344], ["O", 0.9962, 0.9928, 0.9629], ["Er", 0.932, 0.3703, 0.8613], ["O", 0.2266, 0.753, 0.8], ["O", 0.8916, 0.1936, 0.7212], ["Zr", 0.3643, 0.8142, 0.6893], ["Zr", 0.2253, 0.5609, 0.8149], ["O", 0.9926, 0.4995, 0.906], ["Zr", 0.5198, 0.2684, 0.9328], ["O", 0.6318, 0.1063, 0.7749], ["Er", 0.6245, 0.4816, 0.8596], ["Zr", 0.9493, 0.6266, 0.6838], ["O", 0.3409, 0.2957, 0.7532], ["Er", 0.687, 0.7064, 0.6841], ["O", 0.8963, 0.7298, 0.9053], ["O", 0.6679, 0.3355, 0.6532], ["Zr", 0.9037, 0.8537, 0.8678], ["O", 0.1739, 0.8284, 0.9623], ["Zr", 0.3203, 0.0873, 0.7422], ["Zr", 0.9238, 0.0667, 0.8124], ["O", 0.5634, 0.9929, 0.7072], ["Zr", 0.1227, 0.9808, 0.6832], ["O", 0.9893, 0.499, 0.6541], ["O", 0.5199, 0.4955, 0.9608], ["Er", 0.1007, 0.2286, 0.7457], ["O", 0.4966, 0.5088, 0.6547], ["Zr", 0.4288, 0.9265, 0.7932], ["Zr", 0.66, 0.2277, 0.8133], ["Er", 0.9921, 0.3208, 0.6806], ["O", 0.8199, 0.6704, 0.8447], ["O", 0.5382, 0.8323, 0.776], ["Zr", 0.1579, 0.6818, 0.7522], ["O", 0.1134, 0.2923, 0.9064], ["O", 0.8052, 0.4965, 0.7148], ["O", 0.6158, 0.4386, 0.9069], ["O", 0.4698, 0.9726, 0.6523], ["O", 0.8482, 0.6614, 0.9618], ["O", 0.2083, 0.8104, 0.9056], ["Zr", 0.014, 0.6742, 0.93], ["O", 0.4633, 0.0803, 0.9128], ["O", 0.527, 0.0045, 0.964], ["O", 0.1362, 0.6773, 0.7064], ["O", 0.5214, 0.239, 0.7246], ["O", 0.0061, 0.0056, 0.6522], ["Zr", 0.3308, 0.3782, 0.6863], ["O", 0.4054, 0.7336, 0.8372], ["Zr", 0.2009, 0.2629, 0.8671], ["O", 0.794, 0.9094, 0.9046], ["O", 0.822, 0.6579, 0.6526], ["O", 0.6743, 0.8361, 0.9617], ["O", 0.5232, 0.8709, 0.9061], ["Er", 0.0106, 0.7268, 0.8159], ["O", 0.1395, 0.2188, 0.7991], ["O", 0.3247, 0.8945, 0.7522], ["O", 0.0287, 0.5399, 0.8297], ["Er", 0.1583, 0.1577, 0.938], ["O", 0.1725, 0.336, 0.653], ["Er", 0.3167, 0.0002, 0.873], ["O", 0.7123, 0.8373, 0.7282], ["O", 0.8299, 0.1685, 0.6533], ["O", 0.1473, 0.3287, 0.9633], ["O", 0.5239, 0.5171, 0.7155], ["O", 0.8414, 0.2063, 0.8228], ["Zr", 0.7078, 0.0282, 0.7389], ["O", 0.2155, 0.1768, 0.7041], ["O", 0.7568, 0.9063, 0.8425], ["O", 0.1884, 0.4001, 0.7104], ["Zr", 0.3674, 0.8614, 0.9357], ["O", 0.396, 0.3222, 0.8447], ["O", 0.6079, 0.3674, 0.7893], ["Zr", 0.6376, 0.44, 0.7428], ["O", 0.5841, 0.6479, 0.8814], ["O", 0.3392, 0.6931, 0.9617], ["Er", 0.6827, 0.6644, 0.9298], ["O", 0.6606, 0.831, 0.6531], ["O", 0.3299, 0.6755, 0.655], ["Er", 0.5314, 0.1583, 0.6801], ["O", 0.361, 0.1015, 0.7889], ["O", 0.6933, 0.6377, 0.7624], ["O", 0.8442, 0.1687, 0.9636], ["O", 0.1371, 0.8233, 0.6546], ["O", 0.9358, 0.802, 0.7029], ["O", 0.272, 0.1571, 0.8972], ["Zr", 0.7186, 0.0079, 0.9296], ["O", 0.0262, 0.0848, 0.855], ["O", 0.9365, 0.8822, 0.8006], ["O", 0.1484, 0.508, 0.7713]]}, "definitions": "The barrier for holes is the channel's valence edge less the insulator's, and that for electrons is the insulator's conduction edge less the channel's. By our own rule, the glass's valence edge passes over one filled level for every 20 anions, which in oxides usually puts it 0.2 to 0.7 eV under the highest, and with nitrogen can put it further. Its conduction edge passes over up to as many empty levels that are spread over fewer than ten atoms.", "run_times": ["r²SCAN and HSE06 on the channel's crystal in our DFT code (8 atoms): 8 s on 16 vCPUs (Intel Xeon).", "melt, quench and vibrations of the glass with PET-MAD, 6 runs (97 atoms): 1,962 to 2,021 s each on 4 vCPUs (AMD EPYC).", "r²SCAN relaxation of the glass in our DFT code, 6 runs (97 atoms): 93 to 653 s each on 16 vCPUs (AMD EPYC, Intel Xeon).", "levels of the glass in our DFT code, once with HSE06 and twice with dielectric-dependent PBE0, 6 runs (97 atoms): 244 to 417 s each on 16 vCPUs (AMD EPYC, Intel Xeon).", "melt and quench of the insulator on the channel with PET-MAD, 10 runs (274 atoms): 633 to 9,001 s each on 16 vCPUs (AMD EPYC, Intel Xeon).", "r²SCAN relaxation of the stack in our DFT code, 10 runs (370 atoms): 206 to 594 s each on 16 vCPUs (AMD EPYC, Intel Xeon)."]}